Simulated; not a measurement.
{"formula": "Na3Li(NO3)4", "space_group": "R32", "property": "spin–orbit splittings at the band edges", "method": {"name": "r²SCAN with spin–orbit coupling", "program": "dft", "known_error": "In our tests on 11 semiconductors with no atom heavier than tellurium, r²SCAN's split-off energies were typically 5% under the measured ones (in Carrier and Wei, arXiv:cond-mat/0403409), while its gaps are usually too narrow, and its spin splittings have had only one test against measurement (Sakano et al., arXiv:1205.3005)."}, "notes": ["The bands, and so the gap, were made self-consistent with spin–orbit coupling, with no atom moved.", "Coordinates of k are in the reciprocal axes of the conventional cell.", "The remaining notes are on the crystal's structure and ground state.", "The gap in r²SCAN is typically 20 to 30% too narrow, by our tests."], "structure": {"cell": {"a": 10.077, "c": 8.317}, "sites": [["Na", "9d", 0.5102, 0, 0], ["Li", "3a", 0, 0, 0], ["N", "3b", 0, 0, 0.5], ["N", "9e", 0.4879, 0, 0.5], ["O", "9e", 0.6112, 0, 0.5], ["O", "9e", 0.8761, 0, 0.5], ["O", "18f", 0.0301, 0.2085, 0.836]], "relaxed_in": "r²SCAN", "starting_structure": "a calculated one from the Alexandria database"}, "values": {"r²SCAN_gap_without_the_coupling_eV": 3.53, "r²SCAN_gap_with_the_coupling_eV": 3.53, "valence_top_at": "near k = (0.38, 0.38, 0)", "conduction_bottom_at": "zone-boundary point k = (0, 1, 0.5)", "valence_spin_splitting_meV": 1, "conduction_spin_splitting_meV": 0, "conduction_spin_splitting_coefficient_α_eV_Å": "under 0.05"}, "ground_state": {"method": "r²SCAN", "program": "dft", "energy_above_hull_meV_per_atom": 36, "magnetic_order": "none"}, "notes_on_the_results": {"notes": ["Without the coupling, neither edge is a threefold level that lies clear of the other bands, so no split-off energy is given.", "Spins at the valence edge: the band's two branches lie within 1 meV of each other. The edge lies 0.156 Å⁻¹ from the zone-boundary point k = (0.5, 0.5, 0), where time reversal makes them meet, and 16 meV higher than the band there. That is more than the splitting, so the edge has been moved by something else, and no linear coefficient describes it.", "Spins at the conduction edge: the band's two branches lie within 1 meV of each other. Near the zone-boundary point k = (0, 1, 0.5) they have no splitting that is linear in k, or one with a coefficient under 0.05 eV Å."]}, "run_times": {"this_property": ["r²SCAN+SOC single point with band energies (20 atoms, 54 k-points, with a search for the band edges over many further k-points): 48 s on 16 vCPUs (Intel Xeon)."]}}